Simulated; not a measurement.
{"formula": "Li2MgN2H2", "space_group": "Pbcn", "property": "relaxed structure and formation energy", "method": {"name": "r²SCAN", "program": "dft", "known_error": "On compounds other than oxides and halides in our tests, it missed measured formation enthalpies by 0.06 eV per atom and volumes by 1.6% on average. Its competing phases and elements may have used any of our builds. Put on one zero, their energies agreed within 0.13 meV per atom in nine of ten, but about one magnetic run in fifty ended in another state."}, "notes": ["A learned potential took the relaxation's first steps, and DFT finished it. No distortion of lower symmetry was looked for, except any that an order of spins or orbitals brings, so the crystal may be unstable against one.", "The hull is built from a list of measured and predicted phases of these elements, in the same method. Most of those were relaxed by a learned potential and then loosely by DFT, which in a few left the potential's cell as it was.", "The formation energy leaves out zero-point energy, which matters with so much hydrogen, and in our tests those of compounds rich in N–H bonds lay 0.06 to 0.19 eV per atom below their measured enthalpies.", "A label such as Li1 counts that element's sites, in the structure's order.", "The formation energy is relative to bcc Li, hcp Mg, N₂ molecules and H₂ molecules.", "Our list of phases has no other structure of this formula, so none was compared.", "The relaxed crystal is itself among the listed phases, one from the Materials Project.", "The gap in r²SCAN is typically 20 to 30% too narrow, by our tests."], "structure": {"cell": {"a": 5.069, "b": 9.612, "c": 5.161}, "sites": [["Li", "4c", 0, 0.0109, 0.25], ["Li", "4c", 0, 0.2538, 0.25], ["Mg", "4c", 0, 0.7378, 0.25], ["N", "8d", 0.2277, 0.1408, 0.0024], ["H", "8d", 0.1638, 0.4442, 0.4469]], "relaxed_in": "r²SCAN", "before_relaxation": {"source": "a calculated one from the Materials Project", "space_group": "Pbcn", "cell": {"a": 5.137, "b": 9.768, "c": 5.236}, "sites": [["Li", "4c", 0, 0.0119, 0.25], ["Li", "4c", 0, 0.2543, 0.25], ["Mg", "4c", 0, 0.7387, 0.25], ["N", "8d", 0.2281, 0.1427, 0.0028], ["H", "8d", 0.1668, 0.4431, 0.4499]]}}, "values": {"formation_energy_eV_per_atom": -0.69, "energy_above_hull_meV_per_atom": 0, "cohesive_energy_eV_per_atom": 3.42, "band_gap_eV": 3.03, "gap_is_direct": true, "least_direct_gap_eV": 3.03, "density_g_per_cm3": 1.8, "volume_Å3_per_atom": 8.98, "magnetic_order": "none", "dimensions_of_bonding": 3, "is_polar": false, "nearest_neighbours_Å": {"N–H": 1.03, "Li–N": 2.04, "Mg–N": 2.1}, "neighbours": {"Li1": "4 N (2 at 2.13 and 2 at 2.27 Å) [LiN₄ tetrahedron, angles 100 to 116°]", "Li2": "4 N (2 at 2.04 and 2 at 2.15 Å) [LiN₄ tetrahedron, angles 104 to 124°]", "Mg": "4 N at 2.10 Å [MgN₄ tetrahedron, angles 103 to 127°]", "N": "1 H at 1.03 Å, 4 Li at 2.04 to 2.27 Å and 2 Mg at 2.10 Å", "H": "1 N at 1.03 Å, facing 1 N at 2.92 Å (N–H···N 154°, beyond van der Waals contact)"}, "shortest_distances_of_other_pairs_Å": {"Li–Li": 2.33, "Li–Mg": 2.54, "Mg–Mg": 3.62}, "lowest_mixture_of_other_formulas": [{"formula": "Li4MgN3H3", "space_group": "Imm2", "share_of_atoms": 0.786, "formation_energy_eV_per_atom": -0.654, "structure_is_from": "the Materials Project"}, {"formula": "MgNH", "space_group": "P6/m", "share_of_atoms": 0.214, "formation_energy_eV_per_atom": -0.74, "structure_is_from": "the Materials Project"}], "energy_above_that_mixture_meV_per_atom": -17}, "notes_on_the_results": {"notes": ["Through its 4 N, Li1 shares edges with 3 Li and 1 Mg, and corners with 6 Li (Li–N–Li 106 to 171°) and 6 Mg. Through its 4 N, Li2 shares edges with 1 Li and 4 Mg, and corners with 10 Li (Li–N–Li 106 to 171°). Through its 4 N, Mg shares edges with 5 Li, and corners with 6 Li and 4 Mg (Mg–N–Mg 120°).", "No moments survive from a start with parallel spins.", "The band gap is direct, at Γ."]}, "run_times": {"relaxation_and_ground_state": ["The learned potential PET-MAD, first guess at the structure, which DFT may not use (28 atoms): 14 s on 4 vCPUs (AMD EPYC).", "r²SCAN single point (28 atoms, 48 k-points, spin-polarised): 13 s on 4 vCPUs (AMD EPYC).", "r²SCAN single point (28 atoms, 150 k-points): 5 s on 16 vCPUs (AMD EPYC).", "r²SCAN relaxation (28 atoms, 48 k-points, 6 steps): 7 s on 16 vCPUs (AMD EPYC).", "r²SCAN single point with band energies (28 atoms, 48 k-points, bands at 70 k-points): 9 s on 16 vCPUs (AMD EPYC).", "r²SCAN single point with band energies (28 atoms, 48 k-points, bands at 4 k-points): 8 s on 4 vCPUs (AMD EPYC).", "Together these used 7.9 vCPU-minutes."]}}